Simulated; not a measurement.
{"formula": "Ca2BiCrO6", "space_group": "Cmc2_1", "property": "orbital make-up of the electronic states", "method": {"name": "r²SCAN+U (U = 1 eV on Cr), with Löwdin's projections of the states", "program": "our DFT code", "known_error": "In our tests on eleven compounds of Cr to Ni, VASP's U, which acts on other orbitals than our DFT code's, gave the d states 1 to 9 points more of the valence edge, in one made the lowest empty state another band's, and moved the d states' centre up by up to 0.4 eV and the anion's p down by up to 0.6 in the five where those were compared, while another choice of orbitals often changes a share by 10 to 60% of itself."}, "notes": ["Our DFT code projects the states on free atoms' orbitals, made orthogonal by Löwdin's method, and our own script averages over energy, so counts and shares are approximate.", "A shell's centre is the mean energy of the middle 80% of its filled states, over all its element's atoms, and its marks are the means around their 10% and 90% points. Its count includes its share of the bonds, so a formally empty shell has one too.", "What a shell has below the lowest energy that is counted, as in the 2s bands of N, O and F, is left out, so its count can be short.", "Energies are from the valence-band top, and states are counted down to −12 eV, or −17 for Bi 6s. A shell may have gaps between its marks, so its centre is a mean and needn't be a level. Weight in a distant band can pull a mark far out, and the centre too.", "The U lowers the filled states of the shell that it acts on and raises the empty ones, so these figures depend on its size.", "The shares of the highest filled and the lowest empty state are means over any states that are degenerate with them. Those within 0.3 eV can differ, since a flatter band nearby can outweigh that state.", "The rest of the states lies in shells that aren't named, such as most elements' outer s, or in no orbital, as between the atoms. Most metals' empty p shells aren't projected on, so their neighbours' counts and shares take in part of that weight.", "The empty d shell of Ca is projected on for the shares, and not for the counts.", "The d shell of Ca is wide enough to take in part of the neighbours' states, so its weight in the filled states can be too high.", "These states are calculated without spin–orbit coupling, which would split Bi 6p.", "The remaining notes are on the crystal's structure and ground state.", "r²SCAN+U can choose the wrong magnetic order, or give one to a crystal that really has none."], "caution": "The crystal's structure or ground state is in some doubt; see the notes after the results.", "structure": {"cell": {"a": 8.881, "b": 11.819, "c": 5.537}, "sites": [["Ca", "8b", 0.1955, 0.105, 0], ["Bi", "4a", 0, 0.4088, 0.0163], ["Cr", "4a", 0, 0.1851, 0.4521], ["O", "4a", 0, 0.0508, 0.3339], ["O", "4a", 0, 0.1827, 0.758], ["O", "8b", 0.1519, 0.4951, 0.7538], ["O", "8b", 0.1526, 0.2484, 0.3246]], "relaxed_in": "r²SCAN+U (U = 1 eV on Cr)", "starting_structure": "a calculated one from the Open Quantum Materials Database"}, "values": {"filled_shells": {"Bi 6s": {"electrons_per_atom": 1.7, "centre_eV": -8.98, "lower_mark_eV": -10.9, "upper_mark_eV": -1.9}, "Bi 6p": {"electrons_per_atom": 1.4, "centre_eV": -4.32, "lower_mark_eV": -5.6, "upper_mark_eV": -1.9}, "Cr 3d": {"electrons_per_atom": 4.0, "centre_eV": -4.83, "lower_mark_eV": -5.8, "upper_mark_eV": -1.1}, "O 2p": {"electrons_per_atom": 5.0, "centre_eV": -3.69, "lower_mark_eV": -5.5, "upper_mark_eV": -2.1}}, "shares_within_0.3_eV_of_the_valence_band_top_percent": {"Cr 3d": 48, "O 2p": 44, "Ca 3d": 3, "the rest": 5}, "shares_within_0.3_eV_of_the_conduction_band_bottom_percent": {"Cr 3d": 54, "O 2p": 37, "Ca 3d": 2, "Bi 6p": 1, "Bi 6s": 1, "the rest": 4}, "shares_of_the_highest_filled_state_percent": {"O 2p": 47, "Cr 3d": 47, "Ca 3d": 3, "the rest": 3}, "shares_of_the_lowest_empty_state_percent": {"Cr 3d": 56, "O 2p": 35, "Bi 6p": 3, "Ca 3d": 1, "the rest": 5}, "other_spins_edge_below_the_valence_band_top_eV": 1.13, "other_spins_edge_above_the_conduction_band_bottom_eV": 0.9, "top_and_bottom_have_opposite_spins": false}, "ground_state": {"method": "r²SCAN+U", "program": "our DFT code", "energy_above_hull_meV_per_atom": 0, "magnetic_order": "ferromagnetic", "kind_of_order_is_decided_in_this_method": false}, "notes_on_the_results": {"notes": ["The remaining notes are on the crystal's structure and ground state.", "The magnetic order is undecided, since the lowest states are too close to rank with confidence.", "The gap depends on the order: in r²SCAN+U and on the same k-points, another state, with opposed spins and no net moment, has a gap that is 0.06 eV wider.", "The electrons with a U may settle in several states, and this is the lowest that a search found in this cell.", "In our tests on oxides of tetravalent or pentavalent Cr, so narrow a gap in r²SCAN with a U was typically a quarter of HSE06's. So it may be several times too narrow, though the only one that we could set against measurement was too wide."]}, "run_times": {"this_property": ["Our DFT code, r²SCAN+U single point with density of states, 2 runs (20 atoms, 96 k-points, 640-point k-mesh for the density of states, spin-polarised): 2.1 to 2.3 min each on 16 vCPUs (AMD EPYC).", "Of these, the runs added for the analysis of the shells (methods run: r²SCAN+U) used 37 vCPU-minutes.", "Of these, the runs added for the analysis of the band edges (methods run: r²SCAN+U) used 34 vCPU-minutes.", "A calculation may also rest on runs that weren't added for it."]}}